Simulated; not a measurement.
{"formula": "K3Y(BO3)2", "space_group": "Pnnm", "property": "effective masses", "method": {"name": "r²SCAN without spin–orbit coupling or phonons, as the bare bands' conductivity masses, averaged over each edge's carriers at 300 K", "program": "The DFT code and BoltzTraP2 26.3.1", "known_error": "In our tests against HSE06 with spin–orbit coupling, r²SCAN's mean masses were 8% off for the electrons of 12 semiconductors and 13% off for the holes of nine, which were mostly too light."}, "notes": ["A carrier's mass is the harmonic mean over directions.", "The distance to the next band is the least at one k-point, among the states within 0.1 eV of the edge.", "The remaining notes are on the crystal's structure and ground state.", "The gap in r²SCAN is typically 20 to 30% too narrow, by our tests."], "structure": {"cell": {"a": 6.8, "b": 9.366, "c": 5.533}, "sites": [["K", "2a", 0, 0, 0], ["K", "4g", 0.2286, 0.3322, 0], ["Y", "2d", 0, 0.5, 0.5], ["B", "4g", 0.2366, 0.666, 0], ["O", "4g", 0.3071, 0.8046, 0], ["O", "8h", 0.2002, 0.5968, 0.2164]], "relaxed_in": "r²SCAN", "starting_structure": "a calculated one from the Materials Project"}, "values": {"electron_mass_mₑ": 0.57, "electron_masses_by_direction_mₑ": {"along a": 0.43, "along b": 0.68, "along c": 0.69}, "electron_density_of_states_mass_mₑ": 0.58, "effective_density_of_conduction_states_at_300_K_per_cm3": 1.1e+19, "conduction_bottom_at": "Γ", "distance_to_the_next_conduction_band_eV": 0.83, "hole_mass_mₑ": 2.1, "hole_masses_by_direction_mₑ": {"along c": 1.4, "along b": 1.6, "along a": 8.4}, "hole_density_of_states_mass_mₑ": 2.6, "effective_density_of_valence_states_at_300_K_per_cm3": 1.1e+20, "valence_top_at": "Γ", "distance_to_the_next_valence_band_eV": 0.0}, "ground_state": {"method": "r²SCAN", "program": "dft", "energy_above_hull_meV_per_atom": 0, "magnetic_order": "none"}, "run_times": {"this_property": ["r²SCAN single point with band energies, 5 runs (24 atoms, 36 k-points): from 7 s (bands at 39 k-points) to 27 s (bands at 320 k-points) on 16 vCPUs (AMD EPYC), summing to 87 s.", "BoltzTraP2, band interpolation and Boltzmann transport (24 atoms, 5 bands, 322 irreducible k-points): 4 s on 4 vCPUs (Intel Xeon).", "Together these used 23 vCPU-minutes."]}}